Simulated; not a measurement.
{"formula": "La4PtGa", "space_group": "P2_1/m", "property": "relaxed structure and formation energy", "method": {"name": "r²SCAN", "program": "dft", "known_error": "On alloys and other crystals with few anions or none in our tests, it missed measured formation enthalpies by 0.05 eV per atom and volumes by 1.5% on average. Its competing phases and elements may have used any of our builds. Put on one zero, their energies agreed within 0.13 meV per atom in nine of ten, but about one magnetic run in fifty ended in another state."}, "notes": ["A learned potential took the relaxation's first steps, and DFT finished it. No distortion of lower symmetry was looked for, except any that an order of spins or orbitals brings, so the crystal may be unstable against one.", "The values with spin–orbit coupling rest on a further run, with no atom moved and the spins started along c. All the others leave it out.", "The hull is built from a list of measured and predicted phases of these elements, in the same method. Most of those were relaxed by a learned potential and then loosely by DFT, which in a few left the potential's cell as it was.", "In our tests the cohesive energies of 22 transition metals missed by 0.4 eV per atom on average, and a compound carries its elements' errors in proportion.", "The states at the Fermi level are averaged over about 0.1 eV.", "A label such as La1 counts that element's sites, in the structure's order.", "The formation energy is relative to double hcp La, fcc Pt and α-Ga.", "Our list of phases has no other structure of this formula, so none was compared."], "caution": "Some of these results are doubtful; see the notes after them.", "values": {"formation_energy_eV_per_atom": -0.639, "energy_above_hull_meV_per_atom": 77, "cohesive_energy_eV_per_atom": 4.68, "band_gap_eV": 0.0, "states_at_fermi_level_per_eV_per_atom": 0.95, "unenhanced_sommerfeld_coefficient_mJ_per_K2_per_mol_of_atoms": 2.24, "density_g_per_cm3": 7.2, "volume_Å3_per_atom": 31.54, "magnetic_order": "ferromagnetic", "kind_of_order_is_decided_in_this_method": false, "net_moment_μB_per_formula_unit": 0.56, "formation_energy_with_spin_orbit_eV_per_atom": -0.632, "band_gap_with_spin_orbit_eV": 0.0, "states_at_fermi_level_with_spin_orbit_per_eV_per_atom": 0.94, "dimensions_of_bonding": 3, "is_polar": false, "nearest_neighbours_Å": {"La–Pt": 2.9, "La–Ga": 3.12}, "neighbours": {"La1": "1 Pt at 2.90 Å, 1 Ga at 3.12 Å (Pt–La–Ga 90°) and 9 La at 3.78 to 4.10 Å [2 more Pt at 3.80 Å]", "La2": "1 Pt at 2.94 Å, 4 Ga (1 at 3.24, 2 at 3.79 and 1 at 3.96 Å) and 7 La at 3.86 to 4.01 Å", "La3": "2 Pt at 3.01 and 3.04 Å, 2 Ga at 3.16 and 3.20 Å and 9 La at 3.53 to 4.01 Å", "Pt": "6 La at 2.90 to 3.04 Å [trigonal prism]", "Ga": "9 La (6 at 3.12 to 3.24 and 3 at 3.79 to 3.96 Å)"}, "lowest_mixture_of_other_formulas": [{"formula": "La7Pt3", "space_group": "P6_3mc", "share_of_atoms": 0.556, "formation_energy_eV_per_atom": -0.844, "structure_is_from": "the Materials Project"}, {"formula": "La5Ga3", "space_group": "P4/ncc", "share_of_atoms": 0.444, "formation_energy_eV_per_atom": -0.557, "structure_is_from": "the Materials Project"}], "energy_above_that_mixture_meV_per_atom": 77}, "structure": {"cell": {"a": 6.615, "b": 7.15, "c": 8.47, "beta": 109.15}, "sites": [["La", "2e", 0.0646, 0.25, 0.4078], ["La", "2e", 0.0833, 0.25, 0.8782], ["La", "4f", 0.4896, 0.0028, 0.2639], ["Pt", "2e", 0.7298, 0.25, 0.5584], ["Ga", "2e", 0.7167, 0.25, 0.0548]], "relaxed_in": "r²SCAN", "before_relaxation": {"source": "a calculated one from the Alexandria database", "space_group": "P2_1/m", "cell": {"a": 6.532, "b": 7.15, "c": 8.514, "beta": 109.4}, "sites": [["La", "2e", 0.0706, 0.25, 0.4067], ["La", "2e", 0.0848, 0.25, 0.8815], ["La", "4f", 0.4911, 0.0017, 0.2648], ["Pt", "2e", 0.7308, 0.25, 0.5578], ["Ga", "2e", 0.7163, 0.25, 0.0557]]}}, "notes_on_the_results": {"notes": ["The magnetic order is undecided, since a rougher run with opposed spins, which are slight within the atomic spheres, ended near or below parallel spins and wasn't followed up. DFT often gives a metal weak moments that the real one lacks, so this one's may not be real."]}, "run_times": {"relaxation_and_ground_state": ["The learned potential PET-MAD, first guess at the structure, which DFT may not use (12 atoms): 10 s on 4 vCPUs (Intel Xeon).", "r²SCAN single point, 2 runs (12 atoms): 12 s (90 k-points, light settings) and 48 s (24 k-points, spin-polarised) on 4 vCPUs (AMD EPYC).", "r²SCAN single point, 12 runs (12 atoms): from 19 s (240 k-points) to 78 s (240 k-points, spin-polarised) on 16 vCPUs (AMD EPYC), summing to 7.1 min.", "r²SCAN relaxation, 2 runs (12 atoms, 120 k-points): 26 s (5 steps) and 81 s (spin-polarised, 6 steps) on 16 vCPUs (AMD EPYC).", "r²SCAN single point with band energies (12 atoms, 240 k-points, bands at 182 k-points, spin-polarised): 88 s on 16 vCPUs (AMD EPYC).", "r²SCAN single point with density of states (12 atoms, 48 k-points, 384-point k-mesh for the density of states, spin-polarised): 29 s on 16 vCPUs (AMD EPYC).", "r²SCAN+SOC single point with density of states (12 atoms, 48 k-points, 384-point k-mesh for the density of states): 2.5 min on 16 vCPUs (AMD EPYC).", "Together these used 3.6 vCPU-hours."]}}